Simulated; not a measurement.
{"formula": "Pb2MnUO6", "space_group": "C2/m", "property": "relaxed structure and formation energy", "method": {"name": "r²SCAN+U (U = 1.7 eV on Mn and 1 eV on uranium)", "program": "dft", "known_error": "On oxides and halides of Ce and uranium in our tests, it missed measured formation enthalpies by 0.04 eV per atom on average."}, "notes": ["A learned potential took the relaxation's first steps, and DFT finished it. No distortion of lower symmetry was looked for, except any that an order of spins or orbitals brings, so the crystal may be unstable against one.", "The values with spin–orbit coupling rest on a further run, with no atom moved and the spins started along c. All the others leave it out. Without spin–orbit coupling, the formation energy of a compound of Pb or Bi is probably too low.", "The hull is built from a list of measured and predicted phases of these elements, in the same method. Most of those were relaxed by a learned potential and then loosely by DFT, which in a few left the potential's cell as it was.", "The energies of the metals with a U, and of O₂, F₂ and Cl₂, each have a shift that is fitted to measured formation enthalpies.", "A label such as O1 counts that element's sites, in the structure's order.", "Our list of phases has no other structure of this formula, so none was compared.", "Uranium has no stable isotope, so this crystal is radioactive.", "The formation energy isn't corrected for spin–orbit coupling.", "In our tests on oxides of divalent Mn or Ni, the gap in r²SCAN with a U was mostly too narrow, by up to 1.8 eV.", "r²SCAN+U can choose the wrong magnetic order, or give one to a crystal that really has none."], "values": {"formation_energy_eV_per_atom": -2.231, "energy_above_hull_meV_per_atom": 49, "band_gap_eV": 1.05, "gap_is_direct": false, "least_direct_gap_eV": 1.1, "density_g_per_cm3": 9.09, "volume_Å3_per_atom": 14.68, "magnetic_order": "ferromagnetic", "kind_of_order_is_decided_in_this_method": true, "net_moment_μB_per_formula_unit": 5.0, "band_gap_with_spin_orbit_eV": 0.96, "dimensions_of_bonding": 3, "is_polar": false, "nearest_neighbours_Å": {"U–O": 1.98, "Mn–O": 2.18, "Pb–O": 2.5}, "neighbours": {"Pb": "5 O (2 at 2.50, 2 at 2.51 and 1 at 2.81 Å) [2 more O at 3.04 Å]", "Mn": "6 O (4 at 2.18 and 2 at 2.23 Å) [MnO₆ octahedron, angles 85 to 95°]", "U": "6 O (2 at 1.98 and 4 at 2.16 Å) [UO₆ octahedron, angles 86 to 94°]", "O1": "1 U at 1.98 Å, 1 Mn at 2.23 Å and 1 Pb at 2.81 Å", "O2": "1 U at 2.16 Å, 1 Mn at 2.18 Å and 2 Pb at 2.50 and 2.51 Å"}, "shortest_distances_of_other_pairs_Å": {"Pb–Mn": 3.45, "Pb–U": 3.48, "Pb–Pb": 3.89}, "lowest_mixture_of_other_formulas": [{"formula": "Pb2U2O7", "space_group": "P-1", "share_of_atoms": 0.367, "formation_energy_eV_per_atom": -2.733, "structure_is_by_analogy": true}, {"formula": "Pb3UO6", "space_group": "Pnma", "share_of_atoms": 0.333, "formation_energy_eV_per_atom": -2.125, "structure_is_from": "the Materials Project"}, {"formula": "Mn3O4", "space_group": "I4_1/amd", "share_of_atoms": 0.233, "formation_energy_eV_per_atom": -2.061}, {"formula": "PbO", "space_group": "P4/nmm", "share_of_atoms": 0.067, "formation_energy_eV_per_atom": -1.322, "structure_is_from": "the Materials Project"}], "energy_above_that_mixture_meV_per_atom": 49}, "structure": {"cell": {"a": 10.103, "b": 5.893, "c": 6.086, "beta": 125.89}, "sites": [["Pb", "4i", 0.254, 0, 0.795], ["Mn", "2a", 0, 0, 0], ["U", "2d", 0, 0.5, 0.5], ["O", "4i", 0.2643, 0, 0.344], ["O", "8j", 0.0576, 0.2505, 0.8049]], "relaxed_in": "r²SCAN+U (U = 1.7 eV on Mn and 1 eV on uranium)", "before_relaxation": {"source": "a calculated one from the Alexandria database", "space_group": "C2/m", "cell": {"a": 10.241, "b": 5.956, "c": 6.086, "beta": 125.65}, "sites": [["Pb", "4i", 0.2531, 0, 0.7899], ["Mn", "2a", 0, 0, 0], ["U", "2d", 0, 0.5, 0.5], ["O", "4i", 0.2648, 0, 0.3487], ["O", "8j", 0.0564, 0.2522, 0.8019]]}}, "notes_on_the_results": {"notes": ["Through its 5 O, Pb shares edges with 2 Pb, 1 Mn and 1 U, and corners with 3 Mn and 3 U. Through its 6 O, Mn shares edges with 2 Pb, and corners with 6 Pb and 6 U. Through its 6 O, U shares edges with 2 Pb, and corners with 6 Pb and 6 Mn.", "The formation energy is relative to fcc Pb, Mn's fitted energy, uranium's fitted energy and O₂'s fitted energy.", "Occupations of the d and f shells' natural orbitals, out of 1 for each spin, with U = 1.7 eV on Mn and 1 eV on uranium: Mn, majority 1.00, 0.99 × 2, 0.97 × 2 and minority 0.10, 0.09, 0.03 × 3; U, majority 0.41, 0.28, 0.27, 0.16, 0.15, 0.11, 0.01 and minority 0.35, 0.23, 0.22, 0.14, 0.13, 0.10, 0.01.", "The band gap is indirect, from the zone-boundary point k = (0.5, 0.5, 0) to the zone-boundary point k = (0.5, 0.5, −0.5). Both edges of the gap belong to the majority spin. The least direct gap within one spin lies at the zone-boundary point k = (0.5, 0.5, 0). Here k is in the reciprocal axes of the conventional cell.", "Spin–orbit coupling changes the gap by at most a third, and on average narrows the direct gaps by under a third of the least one, so the bands are taken not to be inverted by it."]}, "run_times": {"relaxation_and_ground_state": ["The learned potential PET-OMat, first guess at the structure, which DFT may not use (10 atoms): 9 s on 4 vCPUs (AMD EPYC).", "r²SCAN+U single point, 10 runs (spin-polarised): from 19 s (10 atoms, 48 k-points, light settings) to 89 s (10 atoms, 4×4×4 k-mesh) on 4 vCPUs (Intel Xeon), summing to 6.3 min.", "r²SCAN+U single point, 4 runs (spin-polarised): from 28 s (10 atoms, 288 k-points) to 99 s (20 atoms, 150 k-points) on 16 vCPUs (Intel Xeon), summing to 3.1 min.", "r²SCAN+U relaxation (10 atoms, 4×4×4 k-mesh, spin-polarised, 8 steps): 36 s on 16 vCPUs (Intel Xeon).", "r²SCAN+U single point with band energies, 3 runs (10 atoms, 300 k-points, spin-polarised): from 20 s (bands at 136 k-points) to 27 s (bands at 59 k-points) on 16 vCPUs (Intel Xeon), summing to 71 s.", "r²SCAN+U single point with band energies (10 atoms, 48 k-points, bands at 15 k-points, spin-polarised): 23 s on 4 vCPUs (Intel Xeon).", "r²SCAN+U+SOC single point with band energies, 2 runs (10 atoms, 48 k-points): 29 s (bands at 15 k-points) and 2.8 min (with a search for the band edges over many further k-points) on 16 vCPUs (Intel Xeon).", "Together these used 2.6 vCPU-hours."]}}